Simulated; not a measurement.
{"formula": "Ti3PdPtIn3", "space_group": "P-6", "property": "Bader charges", "method": {"name": "r²SCAN, with Bader's analysis of the density", "program": "our DFT code", "known_error": "In our tests on over 100 crystals, our DFT code's and VASP's mean charges of an element differed by 0.01 e in the median, and by about 0.3 e at most, in perchlorates, where our DFT code's match a calculation with all the electrons."}, "notes": ["A Bader charge is not an oxidation state: in a salt it's usually smaller, and in an alloy it also counts how the atoms share the space.", "Our own script averages the atoms' charges, and gives any maximum of the density on a bond between two like atoms of a non-metal or metalloid to those atoms.", "Electrons between the atoms, as in an electride, count as an atom's unless the density has a maximum there.", "The values leave out spin–orbit coupling.", "The remaining notes are on the crystal's structure and ground state.", "r²SCAN can give a metal moments that are too large, or that the real one lacks, and can choose the wrong order."], "caution": "The crystal's structure or ground state is in some doubt; see the notes after the results.", "structure": {"cell": {"a": 7.414, "c": 3.045}, "sites": [["Ti", "3j", 0.0755, 0.3375, 0], ["Pd", "1b", 0, 0, 0.5], ["Pt", "1d", "1/3", "2/3", 0.5], ["In", "3k", 0.4255, 0.3283, 0.5]], "relaxed_in": "r²SCAN", "starting_structure": "a calculated one from the Open Quantum Materials Database"}, "values": {"mean_charges_e": {"Ti": 1.32, "Pd": -1.36, "Pt": -1.71, "In": -0.3}, "mean_basin_volumes_Å3": {"Ti": 11.3, "Pd": 21.3, "Pt": 23.2, "In": 22.2}}, "ground_state": {"method": "r²SCAN", "program": "our DFT code", "energy_above_hull_meV_per_atom": 12, "magnetic_order": "ferrimagnetic", "kind_of_order_is_decided_in_this_method": false}, "notes_on_the_results": {"notes": ["The remaining notes are on the crystal's structure and ground state.", "The magnetic order is undecided, since the lowest states are too close to rank with confidence."]}, "run_times": {"this_property": ["Our DFT code, r²SCAN single point with Bader charges (8 atoms, 768 k-points, spin-polarised): 93 s on 16 vCPUs (AMD EPYC)."]}}